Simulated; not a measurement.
{"formula": "As2Te3", "space_group": "C2/m", "property": "point defect", "of": {"defect": "Zr on As's site", "site": ["As", "4i", 0.295, 0, 0.8586]}, "method": {"name": "HSE06 supercell at one k-point, with the atoms relaxed from where r²SCAN+rVV10 left them after a search in PBEsol, and corrected for its size, with r²SCAN+rVV10's changes of energy in a larger supercell of 100 atoms", "program": "VASP 6.6.1, with our DFT code for the band gap and the permittivities, and pydefect 0.10.1 for the correction", "known_error": "Twenty donors' levels were 0.13 eV from measured ones on average, but the eight deeper than 0.1 eV were 0.3 off and the worst 1.2; those tests had no larger supercell and no relaxation in the hybrid. This method failed a later check on impurities in Ge, which was that check's only host with a gap under 1 eV. It missed 9 of 19 measured levels, and we allowed at most a fifth. With each missed one put at a band edge, it was off by 31% of the gap on average, and a guess of mid-gap by 24%. That leaves out 11 more, which it hadn't settled or hadn't been run for."}, "notes": ["The remaining notes are on the crystal's structure and ground state.", "Without spin–orbit coupling, a narrow gap in r²SCAN+rVV10 of a compound of Sb, Te, Hg or Tl can be too wide as well as too narrow.", "With spin–orbit coupling a gap in r²SCAN+rVV10 is usually too narrow, so it needn't be nearer the real one than the gap without."], "caution": "Some of these results are doubtful; see the notes after them.", "structure": {"cell": {"a": 14.624, "b": 4.022, "c": 9.994, "beta": 94.77}, "sites": [["As", "4i", 0.1179, 0, 0.4386], ["As", "4i", 0.295, 0, 0.8586], ["Te", "4i", 0.1284, 0, 0.9681], ["Te", "4i", 0.2787, 0, 0.336], ["Te", "4i", 0.465, 0, 0.712]], "relaxed_in": "r²SCAN+rVV10", "starting_structure": "a measured one from the Crystallography Open Database"}, "values": {"host_band_gap_eV": 0.74, "stable_charges": [1, -1], "further_charges_may_be_stable": true, "transition_levels": [{"charges": "+1/-1", "above_valence_band_eV": 0.72, "below_conduction_band_eV": 0.02}]}, "ground_state": {"method": "r²SCAN+rVV10", "program": "our DFT code", "energy_above_hull_meV_per_atom": 0, "magnetic_order": "none"}, "notes_on_the_results": {"notes": ["Charges from +1 to −3 were calculated, in a supercell of 50 atoms whose images lie 10.0 Å apart. There, at one mean-value k-point, away from Γ, VASP relaxed 44 defect structures with PBEsol, and then, with r²SCAN+rVV10, the best at each charge that the defect held. A relaxation stops, often at its first step in the second functional, once it is predicted to gain under 4 meV more in the first or 8 meV in the second, and that gain is counted. One that runs out of steps may have up to 50 meV left. The size correction (after Kumagai and Oba) uses a static permittivity of 21 to 137 by axis. Each of two sites of As had its own search through the charges. The numbers here are for the site As2, on which the defect costs least in r²SCAN+rVV10, to within 0.05 eV, at a charge of −1.", "VASP then relaxed the perfect cell and five of the defect's structures in HSE06, on the same lattice but without dispersion forces. The perfect cell's atoms moved by up to 0.05 Å, which gained 0.10 eV, and the defect's structures were given the same moves beforehand. The valence-band top is the perfect cell's highest level, moved by r²SCAN's step from its k-point to the true top. The gap of 0.74 eV is HSE06's by our DFT code on r²SCAN's structure, less the 0.02 eV by which relaxing narrowed it at the cell's k-point. These values leave out spin–orbit coupling, which narrows the ground state's gap by 0.14 eV.", "With r²SCAN+rVV10, VASP also relaxed the states that are stable or nearly so in a larger supercell, of 100 atoms whose images lie 14.6 Å apart, and corrected them likewise. That changed their energies by +0.34 eV at +1, +0.53 eV at 0, +0.59 eV at −1, +0.78 eV at −2 and +0.90 eV at −3. HSE06 wasn't run in that cell, and its energies at those charges are given the same changes. A still larger cell might move a level by up to as much again, either way.", "As the Fermi level rises through the gap, the defect's charge goes from +1 to −1. (+1/−1) lies 0.72 eV above the valence-band top and 0.02 eV below the conduction-band bottom. It takes more than one electron at once, but there the charge 0 lies 0.02 eV higher by a hydrogen-like estimate, so near that a negative U isn't shown.", "Counting from the valence-band top, the study from r²SCAN+rVV10's energies, in HSE06's gap of 0.76 eV on r²SCAN's structure, has (+1/−1) at 0.74 eV.", "At a charge of +1, it has 6 Te at 2.79 to 2.93 Å, where As had 6 Te at 2.73 to 2.97 Å. At a charge of −1, it has 6 Te at 2.85 to 3.03 Å and 1 As at 2.88 Å, where As had 6 Te at 2.73 to 2.97 Å, and lies 0.7 Å off the site, and one Te atom has moved 0.7 Å off its site.", "At a charge of −3 it can rearrange, but the best such structure that was found misses being stable by 0.16 eV where it comes nearest: it has 2 As at 2.68 to 2.97 Å and 6 Te at 2.87 to 3.01 Å, where As had 6 Te at 2.73 to 2.97 Å, and lies 0.6 Å off the site, and one As atom has moved 1.2 Å off its site, and two Te have formed a bond of 3.19 Å.", "The defect's own relaxation in HSE06 gained 0.03 eV at +1, 0.03 eV at 0, 0.09 eV at −1, 0.05 eV at −2 and 0.12 eV at −3.", "At a charge of −1 and −3 at least one starting structure didn't settle, or rearranged the whole cell, and is left out. Where Zr has a partly filled d or f shell, its levels are less sure, since its starting structures and spins come from semilocal functionals, and a hybrid too can misplace such a shell.", "The levels on the other site are only for information, and are from r²SCAN+rVV10's energies in the first supercell, counted from HSE06's valence-band top. On As1 it costs 0.45 eV more in mid-gap, and has (+1/0) at 0.68 eV.", "Each charge's spin was chosen at a k-point that splits degenerate levels, and in PBEsol unless another came close there, so a higher one may be the true one. At a charge of 0, −1, −2 and −3 the larger supercell changed the energy by far more than is usual, so the two cells may have relaxed to different structures, and the energies and levels there are less sure. Only the nearest neighbours are listed, so longer bonds may be left out. An element's sites are numbered in the order in which the structure lists them.", "The level (+1/−1) lies so near the conduction-band bottom that the charge −1 may not be stable.", "The functionals r²SCAN+rVV10, HSE06 and DD-RSH-CAM agree that this defect can turn positive (a donor level), but not on whether it can also turn negative (an acceptor level): in r²SCAN+rVV10 and HSE06 it is stable at a charge of +1 and −1; in DD-RSH-CAM at +1 and 0. A level counts here however deep it is, and needn't dope the crystal. Further charges may be stable in r²SCAN+rVV10 and HSE06. The one level that can be compared is (+1/−1): r²SCAN+rVV10 and HSE06 put it 96% and 97% of the way up their gaps, and differ by 1% of the gap. These results aren't independent: each hybrid starts from r²SCAN+rVV10's structures and spins and tries no other charge, and r²SCAN+rVV10 takes HSE06's band edges."]}, "run_times": {"this_property": ["Our DFT code, r²SCAN single point, 2 runs (10 atoms): 6 s (40 k-points) and 16 s (120 k-points) on 4 vCPUs.", "Our DFT code, r²SCAN single point with band energies, 2 runs (10 atoms, 96 k-points): 3 s (bands at 26 k-points) and 3 s (bands at 141 k-points) on one H100 GPU.", "Our DFT code, r²SCAN single point with band energies, 2 runs (10 atoms, 96 k-points): 7 s (bands at 86 k-points) and 7 s (bands at 70 k-points) on 16 vCPUs (AMD EPYC).", "Our DFT code, r²SCAN single point with band energies (10 atoms, 81 k-points, bands at 4 k-points): 10 s on 4 vCPUs (Intel Xeon 6975P-C).", "Our DFT code, HSE06 single point with band energies (10 atoms, 60 k-points, bands at 12 k-points): 4.5 min on 16 vCPUs (AMD EPYC).", "Our DFT code, r²SCAN DFPT Γ-point phonons, permittivity and Born charges with their ground state (10 atoms, 120 k-points, 1,120-point k-mesh for the density and further k-points of its own for the field's response): 12 s on one H100 GPU.", "pydefect, finite-size charge corrections, 53 runs: 2 to 4 s each on 4 vCPUs, summing to 2.3 min.", "Its runs, timed or not, include those on the perfect crystal, and the semilocal search for the defect's structures."]}}